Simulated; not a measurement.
{"formula": "Cs2CdF5", "space_group": "P4/mmm", "property": "band gap", "method": {"name": "HSE06, without phonons or spin–orbit coupling", "program": "dft", "known_error": "We have no test on such magnets, and in our tests on 44 magnetic insulators of 3d metals HSE06 missed the measured gap by 0.7 eV on average."}, "notes": ["The remaining notes are on the crystal's structure and ground state.", "Without a U, r²SCAN can turn an insulating oxide or halide with moments into a metal.", "r²SCAN can give a metal moments that are too large, or that the real one lacks, and can choose the wrong order."], "caution": "The crystal's structure or ground state is in some doubt; see the notes after the results.", "structure": {"cell": {"a": 6.456, "c": 4.414}, "sites": [["Cs", "2e", 0, 0.5, 0.5], ["Cd", "1a", 0, 0, 0], ["F", "1b", 0, 0, 0.5], ["F", "4j", 0.228, 0.228, 0]], "relaxed_in": "r²SCAN", "starting_structure": "a calculated one from the Alexandria database"}, "values": {"band_gap_eV": 0.76, "gap_type": "direct", "valence_top_at": "A", "conduction_bottom_at": "A", "least_direct_gap_eV": 0.76, "sizes_of_the_largest_moments_within_atomic_spheres_μB": {"Cd": 0.23, "F": 0.2}}, "ground_state": {"method": "r²SCAN", "program": "dft", "energy_above_hull_meV_per_atom": 33, "band_gap_eV": 0.0, "magnetic_order": "ferromagnetic", "kind_of_order_is_decided_in_this_method": false}, "notes_on_the_results": {"notes": ["Both edges belong to the minority spin.", "The structure was relaxed as a metal's, since r²SCAN leaves it no gap.", "The remaining notes are on the crystal's structure and ground state.", "The magnetic order is undecided, since the lowest states are too close to rank with confidence.", "The Cd ions lie on a symmetry axis and, by a rough count from the net moment, may have their d level partly filled. Uniform strains that split it led to no clearly lower state, but no run started from a Jahn–Teller distortion that alternates from ion to ion. So r²SCAN could have missed a gap that needs such a distortion, or an order of the orbitals or charges."]}, "run_times": {"this_property": ["HSE06 single point with band energies, 2 runs (8 atoms, 108 k-points, spin-polarised): 33 s (bands at 7 k-points) and 38 s (bands at 3 k-points) on 16 vCPUs (Intel Xeon)."]}}